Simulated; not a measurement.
{"formula": "NiGa2Se4", "space_group": "P-3m1", "property": "altermagnetism and spin splitting", "method": {"name": "r²SCAN+rVV10", "program": "dft", "known_error": "Its classing of a given order agreed with a second analysis for all 137 antiferromagnets in our tests, so it is as sure as the calculated order and structure."}, "notes": ["These values belong to the calculated collinear order, which may well not be the real one, and another order would have others.", "The remaining notes are on the crystal's structure and ground state.", "Without a U, the gap in r²SCAN+rVV10 of a compound with moments on an open d shell can be several times too narrow.", "r²SCAN+rVV10 can choose the wrong magnetic order, or give one to a crystal that really has none."], "caution": "The crystal's structure or ground state is in some doubt; see the notes after the results.", "values": {"is_altermagnet": false, "largest_spin_moment_within_a_sphere_μB": 1.32}, "structure": {"cell": {"a": 3.787, "c": 12.687}, "sites": [["Ni", "1a", 0, 0, 0], ["Ga", "2d", "1/3", "2/3", 0.2818], ["Se", "2d", "1/3", "2/3", 0.0977], ["Se", "2d", "1/3", "2/3", 0.6296]], "relaxed_in": "r²SCAN+rVV10", "starting_structure": "a calculated one, made by putting other elements into a structure from the Materials Project or the Crystallography Open Database and relaxing it with the learned potential PET-OMat"}, "ground_state": {"method": "r²SCAN+rVV10", "program": "dft", "energy_above_hull_meV_per_atom": 0, "magnetic_order": "antiferromagnetic"}, "notes_on_the_results": {"notes": ["In the calculated order, spins are opposed in 2/3 of the Ni–Ni pairs at 3.79 Å. The real crystal's pattern can be another.", "It isn't an altermagnet, since a translation takes one spin's atoms to the other's, which makes the two spins' bands the same at every k-point. None of the orders that were searched is one.", "The remaining notes are on the crystal's structure and ground state.", "A non-collinear magnetic order, of which none was calculated, is likely to be lower.", "In its magnetic order, a distortion shifts atoms by up to 0.05 Å, which is averaged out in the structure that is given."]}}